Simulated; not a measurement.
{"formula": "Ba3BiN2", "space_group": "Cmcm", "property": "band gap and magnetic moments under pressure", "method": {"name": "r²SCAN+rVV10, from cells of slightly less and more volume with the shape and atoms relaxed, at 0 K", "program": "dft", "known_error": "In our tests of r²SCAN on nine mostly stiff crystals without moments, the gap's dE/d ln V was on average 1.0 eV from the measured one and its dE/dP 7 meV per GPa, though a soft crystal's error per GPa can be many times that, and those tests say nothing of a magnet's slopes."}, "notes": ["The slopes leave out spin–orbit coupling, which can change them.", "The remaining notes are on the crystal's structure and ground state.", "Without spin–orbit coupling, the gap in r²SCAN+rVV10 of a compound of Pb, Bi or Po can be far wider than the real one, as it is in PbTe and Bi₂Te₃.", "r²SCAN+rVV10 can choose the wrong magnetic order, or give one to a crystal that really has none."], "caution": "Some of these results are doubtful; see the notes after them.", "structure": {"cell": {"a": 8.555, "b": 13.076, "c": 6.542}, "sites": [["Ba", "4c", 0, 0.1535, 0.25], ["Ba", "8g", 0.2294, 0.412, 0.25], ["Bi", "4c", 0, 0.6706, 0.25], ["N", "8e", 0.0771, 0, 0]], "relaxed_in": "r²SCAN+rVV10", "starting_structure": "a calculated one from the Alexandria database"}, "values": {"gap_slope_with_pressure_meV_per_GPa": null, "gap_slope_with_log_volume_eV": null, "least_direct_gap_slope_with_log_volume_eV": null, "log_moment_slope_with_log_volume": null, "hydrostatic_bulk_modulus_GPa": null}, "ground_state": {"method": "r²SCAN+rVV10", "program": "dft", "energy_above_hull_meV_per_atom": 87, "band_gap_eV": 0.55, "band_gap_with_spin_orbit_eV": 0.54, "magnetic_order": "antiferromagnetic"}, "notes_on_the_results": {"notes": ["Under pressure the cell has a strain that costs next to nothing, so no slope is given.", "Its elastic constants didn't settle whether the structure is mechanically stable, and these results are for it with its symmetry kept."]}, "run_times": {"this_property": ["r²SCAN+rVV10 relaxation in a fixed cell, 6 runs (24 atoms, 60 k-points, spin-polarised): from 2.1 min (9 steps) to 6.8 min (12 steps) on 16 vCPUs (Intel Xeon), summing to 25 min."]}}